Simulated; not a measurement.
{"material": "amorphous SiO₂/largely crystalline HfO₂ with an oxide layer of 50% Dy and 50% Ti", "family": "dipole layers between amorphous silica and largely crystalline hafnia", "design": {"dopant": "Dy", "codopant": "Ti", "share": 50}, "added_cations_1e14_per_cm2": {"Dy": 3.63, "Ti": 3.63}, "method": "Learned potentials made this structure. NEP89 quenched the two films, and PET-MAD relaxed them, and then, with every mass set to 25 u, melted the middle of the stack at 5000 K, held it at 3200 K for 4.5 ps, cooled it to 1400 K in 9 ps and then to 100 K, and relaxed it. r²SCAN in our DFT code at 500 eV (PAW, Γ point, dipole correction) then relaxed it for up to 12 steps, towards 0.12 eV/Å. Atoms tagged 0 stayed where the potentials put them, and those tagged 2 moved as one body. The undoped stacks' and crystalline oxides' values were calculated beforehand in our DFT code, with the same PAW files. A threshold shift is the vacuum step of a blank, which is the same stack with a layer of HfO₂, less this stack's. The learned potential is poor for open 4f shells, so it melted Y in place of Dy, and only the DFT relaxation tells the two apart. There Dy is trivalent, with its 4f electrons held in the core, so their levels are left out of the gap.", "check_against_measurements": "This method missed its check: for six elements, differences between mean shifts were 0.32 V off, where 0.25 was allowed and predicting no change gives 0.44. That supports a large change's direction, and not its size. The other quantities are unchecked. Measured with Dy alone, in other stacks: about −0.25 V from a 1 nm cap, of which an unknown share reached the interface (Van Elshocht et al., Journal of Vacuum Science and Technology B 27, 209, 2009). Measured with Ti alone, in other stacks: about +0.25 V for 1 nm of its oxide (Maeng et al., Applied Physics Letters 96, 082905, 2010).", "limits": "There is no silicon channel, gate metal or fixed charge, and the layer was put at the interface by hand. The potentials have no explicit long-range electrostatics. PET-MAD's energies favour large dipoles more than r²SCAN's do, so it probably exaggerates differences between layers. The slab's free faces can set its gap. The melt's height is fixed by an assumed volume for each oxide, which the added thickness mostly repeats.", "note": "This is one small glass. Its step scatters from glass to glass by 0.6 to 1.2 V, depending on the layer, so only the mean of many is a prediction. A state's shares are as our DFT code divides it among the atoms, and another division would give other shares.", "caution": "Some of these results are doubtful; see the notes after them.", "zero_of_the_shifts": "The blank only adds HfO₂ to HfO₂, which should shift nothing, yet its vacuum step lies 0.26 ± 0.05 V from that of the stack with no layer, for an unknown cause. So the zero of these shifts is unsure by about that much, and those from the blank were mostly more negative than the measured ones. This layer's mean shift is negative from the blank and positive from the stack with no layer, so the calculation doesn't show which way it moves a threshold.", "threshold_shift_of_all_cells_V": {"mean": -0.219, "standard_error": 0.068, "cells": 127, "mean_from_the_stack_with_no_layer": 0.053}, "r2SCAN": {"vacuum_step_hafnia_less_silica_eV": -1.841, "slab_gap_eV": 2.864, "highest_filled_state_shares": {"O": 0.95, "Si": 0.0, "Hf": 0.02, "Ti": 0.0, "Dy": 0.03}, "lowest_empty_state_shares": {"O": 0.2, "Si": 0.0, "Hf": 0.03, "Ti": 0.77, "Dy": 0.0}, "threshold_shift_V": 1.045, "largest_force_left_eV_per_angstrom": 0.098, "dopants": {"Dy": {"effective_coordination_number": 5.57, "oxygen_bond_angstrom": 2.292, "share_of_its_oxygens_on_Si": 0.28, "share_of_its_oxygens_on_Hf": 0.5}, "Ti": {"effective_coordination_number": 4.23, "oxygen_bond_angstrom": 1.87, "share_of_its_oxygens_on_Si": 0.18, "share_of_its_oxygens_on_Hf": 0.65}}, "Si_O_Si_bridges": 45, "oxygens_on_one_Si": 6, "O_O_bonds": 0}, "structure_from_the_learned_potentials": {"cell_angstrom": [10.5, 10.5, 29.0], "elements": "O Si O O Si O O O Si O O O Si Si O O Si O O Si Si Si O O O O O O O Si Si O O Si O Si Si O Si O O O O O O O Si O O Si O Si O Si O Si O O O Si O O O Si O O Si Si O O O O O O Hf O O Hf O Hf O Hf O O Hf O O O O O O Hf O O Hf Hf O O Hf O Hf O O O O O O Hf Hf Hf O Hf O Hf Hf O Hf O O O O Hf O O O Hf Hf O O Hf O O O Hf O O Hf O O O Hf O O O O O O Ti Ti O O O Dy Dy O O O O O Ti Dy O O Dy Ti O", "tags": "1110100111100111100000000110110111001101000010001111101001101001000010112221222212112121221121211111221121111122211211221122122112221211122212211111111111111111111111", "positions_angstrom": [[0.038, 5.884, 12.108], [9.801, 9.584, 11.994], [5.941, 6.111, 9.055], [5.727, 4.44, 7.257], [6.077, 8.366, 10.821], [9.86, 3.636, 5.857], [4.069, 10.345, 7.596], [7.474, 7.783, 10.225], [0.784, 1.739, 11.795], [6.809, 3.808, 9.578], [5.607, 3.189, 14.301], [3.89, 1.062, 5.253], [5.192, 7.603, 6.041], [6.09, 1.041, 10.758], [0.868, 4.706, 9.909], [3.194, 5.84, 9.142], [1.572, 6.025, 9.226], [2.062, 2.992, 5.606], [9.553, 6.292, 6.015], [6.739, 4.906, 8.414], [4.602, 10.347, 6.05], [10.162, 10.208, 6.483], [0.714, 2.523, 7.793], [4.682, 3.587, 5.169], [3.867, 2.398, 7.512], [6.939, 6.49, 16.649], [2.354, 1.554, 12.234], [0.279, 1.008, 5.686], [8.884, 2.244, 9.037], [8.495, 8.647, 9.322], [3.622, 2.554, 5.892], [1.266, 7.247, 10.236], [4.809, 1.472, 11.67], [8.65, 10.236, 14.567], [6.201, 0.14, 6.218], [4.479, 6.776, 8.885], [1.114, 7.11, 11.872], [10.379, 0.555, 12.4], [4.22, 1.172, 8.538], [3.145, 1.063, 9.723], [7.399, 4.626, 5.281], [4.439, 8.884, 5.343], [8.222, 4.952, 7.728], [5.248, 6.187, 5.247], [5.684, 1.326, 9.2], [1.017, 6.368, 7.723], [5.783, 4.693, 5.664], [9.318, 7.638, 8.351], [7.532, 3.975, 15.948], [10.48, 4.512, 11.286], [3.281, 9.672, 11.602], [3.404, 0.693, 11.282], [9.354, 9.498, 10.43], [8.778, 4.847, 6.182], [6.304, 9.966, 10.892], [7.301, 9.563, 6.721], [8.658, 9.953, 5.942], [1.921, 2.533, 17.903], [2.476, 6.855, 12.626], [10.303, 7.266, 7.107], [7.408, 1.88, 11.167], [10.142, 0.188, 8.037], [4.367, 7.405, 7.412], [8.051, 3.01, 10.188], [7.586, 9.566, 8.323], [0.325, 8.695, 6.453], [10.347, 1.604, 8.804], [0.586, 2.57, 6.178], [8.959, 4.101, 10.938], [6.732, 8.081, 6.318], [8.58, 9.384, 13.081], [4.727, 7.961, 9.996], [8.703, 9.37, 21.816], [5.203, 6.647, 22.016], [1.704, 8.121, 23.402], [7.218, 8.163, 19.427], [3.445, 1.725, 23.825], [10.45, 0.284, 22.295], [5.196, 4.117, 21.819], [10.45, 5.533, 22.302], [2.598, 9.181, 15.044], [5.206, 8.12, 23.406], [3.462, 5.153, 20.081], [1.646, 5.073, 18.023], [6.951, 0.283, 22.303], [4.82, 7.433, 18.945], [6.949, 1.722, 23.83], [10.182, 8.131, 19.336], [10.453, 9.416, 23.769], [1.701, 6.646, 22.014], [7.396, 9.336, 15.187], [8.814, 4.037, 19.742], [1.7, 1.397, 22.01], [4.763, 0.023, 14.021], [8.697, 2.869, 23.406], [1.48, 9.256, 19.657], [3.43, 10.193, 20.03], [1.507, 1.823, 15.114], [6.82, 1.215, 18.255], [5.144, 5.006, 18.071], [1.698, 2.869, 23.403], [6.956, 9.416, 23.779], [3.316, 2.58, 20.025], [10.345, 2.865, 19.604], [3.453, 6.977, 23.825], [6.476, 1.274, 16.271], [5.4, 7.561, 14.762], [5.067, 3.764, 19.703], [1.458, 10.443, 15.9], [1.542, 3.552, 16.179], [10.45, 1.722, 23.826], [3.451, 5.534, 22.3], [8.702, 6.647, 22.015], [3.377, 1.178, 18.366], [1.639, 3.751, 19.659], [8.7, 1.4, 22.013], [8.816, 5.625, 16.02], [10.483, 0.016, 20.228], [3.455, 9.419, 23.777], [10.454, 6.974, 23.83], [7.23, 2.847, 19.356], [8.758, 9.558, 19.633], [5.208, 9.367, 21.82], [5.201, 1.396, 22.016], [6.848, 5.22, 20.212], [8.704, 8.12, 23.403], [6.95, 5.532, 22.304], [0.048, 5.382, 20.162], [5.033, 2.32, 18.287], [3.45, 0.283, 22.3], [6.941, 4.165, 23.78], [1.707, 9.368, 21.816], [1.73, 10.225, 17.94], [5.197, 2.871, 23.405], [6.893, 0.106, 20.179], [10.333, 4.382, 15.693], [5.363, 9.147, 19.764], [8.692, 4.119, 21.822], [6.955, 6.973, 23.831], [1.698, 4.118, 21.82], [6.7, 6.411, 18.56], [10.443, 4.165, 23.776], [3.446, 4.168, 23.777], [8.497, 0.163, 18.07], [8.11, 6.51, 14.282], [5.961, 7.87, 12.354], [0.611, 1.55, 10.204], [7.075, 2.474, 15.052], [7.019, 7.868, 13.98], [0.41, 8.49, 12.347], [10.063, 10.046, 15.306], [10.24, 6.904, 16.85], [3.733, 8.453, 13.281], [5.134, 9.747, 15.875], [3.61, 6.508, 16.606], [2.018, 7.45, 18.886], [5.282, 10.242, 18.129], [3.281, 3.975, 15.393], [8.722, 5.446, 18.269], [0.259, 6.521, 18.471], [5.18, 5.214, 15.71], [0.492, 3.266, 12.204], [8.278, 1.286, 14.284], [3.761, 1.922, 14.291], [3.382, 6.253, 18.278], [3.548, 0.852, 16.366]]}, "structure_after_r2SCAN": {"cell_angstrom": [10.5, 10.5, 29.0], "elements": "O Si O O Si O O O Si O O O Si Si O O Si O O Si Si Si O O O O O O O Si Si O O Si O Si Si O Si O O O O O O O Si O O Si O Si O Si O Si O O O Si O O O Si O O Si Si O O O O O O Hf O O Hf O Hf O Hf O O Hf O O O O O O Hf O O Hf Hf O O Hf O Hf O O O O O O Hf Hf Hf O Hf O Hf Hf O Hf O O O O Hf O O O Hf Hf O O Hf O O O Hf O O Hf O O O Hf O O O O O O Ti Ti O O O Dy Dy O O O O O Ti Dy O O Dy Ti O", "tags": "1110100111100111100000000110110111001101000010001111101001101001000010112221222212112121221121211111221121111122211211221122122112221211122212211111111111111111111111", "positions_angstrom": [[-0.073, 5.887, 12.08], [9.71, 9.589, 12.028], [5.941, 6.111, 9.049], [5.727, 4.44, 7.257], [6.047, 8.336, 10.868], [9.86, 3.636, 5.857], [4.069, 10.345, 7.596], [7.447, 7.768, 10.253], [0.726, 1.724, 11.803], [6.79, 3.795, 9.567], [5.177, 3.025, 14.563], [3.89, 1.062, 5.253], [5.192, 7.603, 6.041], [6.072, 0.998, 10.773], [0.864, 4.711, 9.92], [3.178, 5.864, 9.166], [1.555, 6.038, 9.232], [2.062, 2.992, 5.606], [9.553, 6.292, 6.015], [6.739, 4.906, 8.414], [4.602, 10.347, 6.05], [10.162, 10.208, 6.483], [0.714, 2.523, 7.793], [4.682, 3.587, 5.169], [3.867, 2.398, 7.512], [6.445, 6.241, 16.846], [2.295, 1.523, 12.264], [0.279, 1.008, 5.686], [8.877, 2.237, 9.018], [8.471, 8.63, 9.332], [3.622, 2.554, 5.892], [1.186, 7.259, 10.225], [4.796, 1.418, 11.691], [8.372, 10.099, 14.595], [6.201, 0.14, 6.218], [4.479, 6.776, 8.885], [1.005, 7.107, 11.853], [10.291, 0.569, 12.425], [4.22, 1.172, 8.538], [3.143, 1.092, 9.732], [7.399, 4.626, 5.281], [4.439, 8.884, 5.343], [8.222, 4.952, 7.728], [5.248, 6.187, 5.247], [5.682, 1.281, 9.212], [1.017, 6.368, 7.723], [5.783, 4.693, 5.664], [9.318, 7.638, 8.351], [7.111, 3.7, 16.2], [10.444, 4.503, 11.27], [3.204, 9.673, 11.591], [3.374, 0.697, 11.293], [9.304, 9.494, 10.452], [8.778, 4.847, 6.182], [6.294, 9.929, 10.956], [7.301, 9.563, 6.721], [8.658, 9.953, 5.942], [1.451, 2.237, 18.066], [2.364, 6.804, 12.595], [10.303, 7.266, 7.107], [7.39, 1.852, 11.153], [10.142, 0.188, 8.037], [4.367, 7.405, 7.412], [8.025, 2.981, 10.169], [7.586, 9.566, 8.323], [0.325, 8.695, 6.453], [10.347, 1.604, 8.804], [0.586, 2.57, 6.178], [8.936, 4.066, 10.92], [6.732, 8.081, 6.318], [8.475, 9.365, 13.087], [4.721, 7.957, 10.0], [8.201, 9.015, 22.01], [4.702, 6.292, 22.21], [1.203, 7.766, 23.596], [6.721, 7.85, 19.625], [2.944, 1.371, 24.019], [9.949, -0.07, 22.489], [4.695, 3.763, 22.013], [9.949, 5.179, 22.496], [2.311, 9.048, 15.057], [4.704, 7.766, 23.6], [2.97, 4.827, 20.279], [1.195, 4.785, 18.208], [6.45, -0.072, 22.497], [4.332, 7.103, 19.21], [6.448, 1.368, 24.024], [9.708, 7.83, 19.536], [9.952, 9.062, 23.963], [1.2, 6.292, 22.208], [7.106, 9.173, 15.165], [8.328, 3.731, 19.93], [1.199, 1.042, 22.204], [4.476, -0.038, 14.15], [8.196, 2.515, 23.6], [1.004, 8.973, 19.817], [2.944, 9.893, 20.226], [1.137, 1.615, 15.246], [6.354, 0.901, 18.475], [4.662, 4.699, 18.249], [1.196, 2.514, 23.597], [6.455, 9.062, 23.973], [2.824, 2.259, 20.201], [9.861, 2.57, 19.768], [2.952, 6.622, 24.019], [6.082, 1.012, 16.472], [5.056, 7.45, 14.845], [4.587, 3.462, 19.892], [1.144, 10.211, 16.012], [1.096, 3.311, 16.366], [9.948, 1.367, 24.02], [2.95, 5.179, 22.494], [8.201, 6.292, 22.209], [2.91, 0.882, 18.541], [1.161, 3.437, 19.837], [8.199, 1.045, 22.207], [8.367, 5.365, 16.232], [9.995, -0.302, 20.414], [2.954, 9.064, 23.971], [9.953, 6.62, 24.024], [6.768, 2.519, 19.578], [8.27, 9.226, 19.832], [4.707, 9.013, 22.014], [4.7, 1.041, 22.21], [6.342, 4.893, 20.407], [8.203, 7.766, 23.597], [6.449, 5.178, 22.498], [-0.444, 5.067, 20.354], [4.576, 2.006, 18.501], [2.949, -0.072, 22.494], [6.44, 3.81, 23.974], [1.206, 9.013, 22.01], [1.322, 9.906, 18.079], [4.696, 2.516, 23.599], [6.391, -0.211, 20.375], [9.888, 4.147, 15.894], [4.862, 8.844, 19.943], [8.19, 3.765, 22.016], [6.454, 6.618, 24.025], [1.196, 3.763, 22.014], [6.216, 6.105, 18.759], [9.942, 3.81, 23.97], [2.945, 3.813, 23.971], [8.005, -0.178, 18.269], [7.729, 6.273, 14.498], [5.83, 7.816, 12.392], [0.589, 1.526, 10.215], [6.654, 2.241, 15.258], [6.69, 7.66, 14.102], [0.334, 8.494, 12.366], [9.745, 9.896, 15.407], [9.762, 6.637, 17.083], [3.537, 8.436, 13.283], [4.8, 9.579, 15.98], [3.2, 6.301, 16.822], [1.534, 7.151, 19.101], [4.807, 9.921, 18.286], [2.833, 3.776, 15.628], [8.216, 5.157, 18.468], [-0.207, 6.228, 18.695], [4.744, 4.972, 15.898], [0.468, 3.264, 12.2], [7.912, 1.144, 14.432], [3.346, 1.774, 14.48], [2.913, 5.966, 18.473], [3.144, 0.624, 16.526]]}, "notes_on_the_results": {"known_limit": "Where our DFT code holds a lanthanide's 4f shell in the core, it uses pslibrary's PAW files with an added f projector. That projector was set by agreement with VASP, so a repeat in VASP isn't wholly independent. "}, "run_times": ["melt and quench of 2 cells with the learned potential PET-MAD, 64 runs (166 atoms): 2,446 to 5,198 s each on 4 vCPUs (AMD EPYC, Intel Xeon).", "r²SCAN relaxation in our DFT code, 127 runs (166 atoms): 114 to 1,018 s each on 16 vCPUs (AMD EPYC, Intel Xeon).", "HSE06 single point in our DFT code, 4 runs (166 atoms): 541 to 1,932 s each on 16 vCPUs (AMD EPYC, Intel Xeon)."]}